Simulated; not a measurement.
{"formula": "WO3", "space_group": "P2_1/c", "property": "point defect", "of": {"defect": "Sb on W's site"}, "method": {"name": "HSE06 supercell at one k-point, with the atoms relaxed from where r²SCAN left them after a search in PBEsol, and corrected for its size, with r²SCAN's changes of energy in a larger supercell of 160 atoms", "program": "VASP 6.6.1, with our DFT code for the band gap and the permittivities, and pydefect 0.10.1 for the correction", "known_error": "Only two deep acceptors' levels were checked, which were 0.06 and 0.13 eV deeper than measured; those tests had no larger supercell and no relaxation in the hybrid."}, "notes": ["Charges from +3 to −1 were calculated, in a supercell of 64 atoms whose images lie 10.4 Å apart. There, at one mean-value k-point, away from Γ, VASP relaxed 53 defect structures with PBEsol, and then, with r²SCAN, the best at each charge that the defect held. A relaxation stops, often at its first step in the second functional, once it is predicted to gain under 4 meV more in the first or 8 meV in the second, and that gain is counted. One that runs out of steps may have up to 50 meV left. The size correction (after Kumagai and Oba) uses a static permittivity of 10 to 60 by axis.", "Only the nearest neighbours are listed, so longer bonds may be left out.", "In such a compound of W, HSE06's gap may be too wide as well as too narrow, and the levels' depths err with it.", "The remaining notes are on the crystal's structure and ground state.", "The gap in r²SCAN is typically 20 to 30% too narrow, by our tests."], "caution": "Some of these results are doubtful; see the notes after them.", "structure": {"cell": {"a": 5.285, "b": 5.193, "c": 7.742, "beta": 91.37}, "sites": [["W", "4e", 0.2458, 0.2351, 0.2139], ["O", "4e", 0.0395, 0.5372, 0.2827], ["O", "4e", 0.2482, 0.1849, 0.4941], ["O", "4e", 0.4687, 0.5315, 0.7173]], "relaxed_in": "r²SCAN", "starting_structure": "a calculated one from the Materials Project"}, "values": {"host_band_gap_eV": 3.08, "stable_charges": null, "transition_levels": [{"charges": "+2/0", "above_valence_band_eV": null, "below_conduction_band_eV": null}, {"charges": "0/-1", "above_valence_band_eV": 0.93, "below_conduction_band_eV": 2.14}], "capture_of_a_carrier": {"charge_before": 0, "captures": "electron", "zero_phonon_line_eV": 2.14, "relaxation_energy_eV": 1.47, "mean_phonon_energy_meV": 56, "huang_rhys_factor": 26.3, "classical_barrier_to_nonradiative_capture_eV": 0.08, "emission_peak_if_radiative_eV": null, "emission_width_at_300_K_eV": null}}, "ground_state": {"method": "r²SCAN", "program": "our DFT code", "energy_above_hull_meV_per_atom": 0, "magnetic_order": "none"}, "notes_on_the_results": {"notes": ["VASP then relaxed the perfect cell and five of the defect's structures in HSE06, on the same lattice. The perfect cell's atoms moved by up to 0.06 Å, which gained 0.16 eV, and the defect's structures were given the same moves beforehand. The valence-band top is the perfect cell's highest level, moved by r²SCAN's step from its k-point to the true top. The gap of 3.08 eV is HSE06's by our DFT code on r²SCAN's structure, less the 0.01 eV by which relaxing narrowed it at the cell's k-point. These values leave out spin–orbit coupling, which narrows the ground state's gap by 0.02 eV.", "The study in r²SCAN has these doubts. The closed shell at a charge of +1 came out unstable beside a stable open one, from whose structure it wasn't started. So a lower form or spin of it may have been missed, and its energy and levels aren't settled. The hybrid started only from its structures, so a level beside a charge of +1 isn't settled here either.", "With r²SCAN, VASP also relaxed the states that are stable or nearly so in a larger supercell, of 160 atoms whose images lie 13.9 Å apart, and corrected them likewise. That changed their energies by −0.07 eV at +2, +0.10 eV at +1, 0.00 eV at 0 and +0.08 eV at −1. HSE06 wasn't run in that cell, and its energies at those charges are given the same changes.", "As the Fermi level rises through the gap, the defect's charge seems to go from +2 to 0, then −1. (+2/0) isn't settled, and came out 0.85 eV above the valence-band top and 2.22 eV below the conduction-band bottom. It takes more than one electron at once (negative U), and there the charge +1 lies 0.40 eV higher. (0/−1) lies 0.93 eV above the valence-band top and 2.14 eV below the conduction-band bottom.", "Counting from the valence-band top, the study from r²SCAN's energies, in HSE06's gap of 3.09 eV on r²SCAN's structure, has (+2/0) at 0.75 eV; (0/−1) at 0.97 eV. Not all of that study's levels are settled.", "At a charge of −1, it has 6 O at 1.90 to 2.09 Å, where W had 6 O at 1.74 to 2.18 Å. At a charge of 0, with one unpaired electron and 79% of the atoms' spin on one O, it has 6 O at 1.92 to 2.01 Å, where W had 5 O at 1.74 to 1.99 Å, and lies 0.3 Å off the site. At a charge of +2, with one unpaired electron and 91% of the atoms' spin on two O, it has 6 O at 1.87 to 2.13 Å, where W had 5 O at 1.74 to 1.99 Å, and lies 0.6 Å off the site, and one O atom has moved 1.4 Å off its site.", "At a charge of +1 it can rearrange, but the best such structure that was found misses being stable by 0.40 eV where it comes nearest: it has 6 O at 1.89 to 2.03 Å, where W had 5 O at 1.74 to 1.99 Å, and lies 0.4 Å off the site, and one O atom has moved 1.1 Å off its site.", "At a charge of +3 the run of a structure that isn't among the stable ones in r²SCAN didn't finish soundly, and is left out.", "The defect's own relaxation in HSE06 gained 0.07 eV at +2, 0.05 eV at +1, 0.02 eV at 0 and 0.03 eV at −1.", "At a charge of 0 the defect can capture an electron from the conduction-band bottom, which frees 2.14 eV. The atoms then move, by 3.5 amu^½ Å in mass-weighted distance, and give 1.47 eV to phonons, so the emission peaks at 0.67 eV. Of that relaxation, 0.36 eV is the correction for the cell's size, mostly for the ions' polarisation beyond it. The motion and its forces are only those within the cell. By the forces that set off that motion, the phonons' mean energy is 56 meV, and so the Huang–Rhys factor is 26. That makes the band 0.68 eV wide at half its height in the cold, and 0.76 eV at 300 K. The two states' parabolas cross 0.08 eV up, which is the classical barrier to capture without light. Any error in HSE06's gap passes into these energies. Stiff modes rule the phonons' mean energy, so the Huang–Rhys factor is a lower bound. By these energies so much of what the capture frees goes to phonons that it would hardly give light, so its peak and width are only for information. In our one test, HSE06 put the emission of C in GaN 0.6 eV too low."]}, "run_times": {"this_property": ["Our DFT code, r²SCAN single point (16 atoms, 48 k-points): 5 s on 4 vCPUs (AMD EPYC).", "Our DFT code, HSE06 single point with band energies (16 atoms, 48 k-points, bands at 4 k-points): 72 s on 16 vCPUs (Intel Xeon).", "Our DFT code, r²SCAN single point with band energies (16 atoms, 96 k-points, bands at 4 k-points): 7 s on 4 vCPUs (AMD EPYC).", "Our DFT code, r²SCAN DFPT Γ-point phonons, permittivity and Born charges with their ground state (16 atoms, 72 k-points, further k-points of its own for the field's response): 84 s on 16 vCPUs (Intel Xeon).", "pydefect, finite-size charge corrections, 61 runs: 1 to 3 s each on 4 vCPUs, summing to 1.9 min.", "Its runs, timed or not, include those on the perfect crystal, and the semilocal search for the defect's structures."]}}